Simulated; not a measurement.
{"capacitor": "A film of wurtzite ZnO (0001), 8 cation planes thick, at the polar bulk's lattice, between Hf-ended HfN(111) electrodes", "model": "It's a periodic stack at 0 K, which starts as one domain with abrupt, coherent interfaces, though the search may move their outermost anions. One slab of the electrode joins the film's top to the next image's bottom, which shorts the capacitor. The cell's area is 9.0 Å², each plane has 1 of the film's cations, and the electrodes are strained onto it. Unless a change is named, the film starts stoichiometric, in whole bilayers. Polarisation is counted from the flat, layered form's, so it points to the metal-polar face.", "method": "Plane-wave PAW DFT in VASP 6.6.1 at 520 eV, with 14 irreducible k-points, Gaussian smearing of 0.15 eV and no spin. For each face the learned potential PET-MAD proposed structures, from a basin-hopping search of the registry and the outermost atoms' places, at one orientation of the electrode. Where it found several low ones, they were ranked by three DFT steps each, in a film of 6 cation planes whose middle was held as in the bulk. The whole stack's atoms and its third cell vector were then relaxed in r²SCAN+rVV10, with PET-MAD proposing the steps. Every other method is a single point on that structure. A barrier is the distance from the Fermi level to the film's band edge, extrapolated to its outermost cations along the straight line of the electrostatic potential at its middle's atoms, whose slope is the field. In a polar (001) fluorite that line is fitted with a tail from each face, which falls to 31% a plane, so its field is the one that the middle would have without the faces' distortions. r²SCAN+rVV10's edges are those of a crystal that repeats the film's middle, on a Γ-centred mesh and without spin–orbit coupling. Each other method's edges are those, moved by its difference from r²SCAN+rVV10 in the bulk. r²SCAN+rVV10, PBEsol, LDA and RPBE, whose gaps are too small, are each self-consistent in the whole stack. The values with HSE06's edges keep r²SCAN+rVV10's potential and Fermi level in the stack. The polarisation is the Berry phase of the crystal that repeats the middle, and the displacement field adds the electrons' response to the film's field, by PBEsol's optical permittivity. A layer's offset is null where it lacks a fifth or more of the bulk's anions. A contact is a pair within 1.2 times the sum of its covalent radii, and isn't a bond where anions lie between two metals.", "known_errors": "These ideal interfaces miss our marks against measured ones, which are rough, oxidised and full of defects. Our 52 barriers with HSE06's edges are a mean of 0.6 eV (28%) off, counting three that we couldn't calculate as wholly wrong, and their changes between electrodes 0.47 eV (94%), with 71% of signs right. In GaN the Fermi level always came out too near the valence band, by up to 1.2 eV. In our own tests, HSE06 in the whole stack differed from its edges alone by a mean of 0.15 eV, and by up to 0.7 (25%). An electrode twice as thick moved two stacks' barriers by up to 0.07 eV (3%), and Quantum ESPRESSO matched VASP's PBEsol barriers to a mean of 0.01 eV (under 1%). The barriers' changes on switching also miss our mark. Eight are a mean of 0.7 eV (130%) from measured ones, which is worse than guessing no change. SrRuO₃'s screening length on BaTiO₃ is 2.1 and 3.4 times two measured ones. An electrode twice as thick moved two stacks' changes by 0.05 eV (14 and 10%). Faces of nearly the same energy can have very different barriers, and the search can miss a lower one. Between HfO₂, Hf₀.₅Zr₀.₅O₂ and ZrO₂ on one electrode, beyond the usual shift between those films, 30% of the barriers differed by over 0.25 eV (14% of their mean), and the worst by 2.5 eV, which can reverse the change on switching. So such a difference may come from the face that was found, and not from the film or electrode.", "numerical_checks": "The relaxation took 8 DFT points, and left a largest force of 0.026 eV/Å. A single point with spin, repeated with a tighter tolerance as it hadn't settled, ended with no moment over 0.05 µB. A finer k-mesh moves PBEsol's barriers by up to 0.135 eV (19.0% of its gap), and the voltage across the film from -0.165 to 0.071 V (by 143%).", "doubts": ["Some of these results are doubtful; see the notes after them."], "the_film's_bulk": {"lattice": "stress-free", "atoms_in_its_cell": 4, "that_cell's_r²SCAN+rVV10_edges_A": [3.227, 3.227, 5.199], "angles_deg": [90.0, 90.0, 120.0], "gaps_eV": {"r²SCAN+rVV10": 1.19, "PBEsol": 0.71, "LDA": 0.76, "RPBE": 0.91, "HSE06": 2.55}, "the_polar_phase's_r²SCAN+rVV10_polarisation_across_the_film_uC_per_cm2": 85.2, "its_PBEsol_optical_permittivity": 4.97}, "the_electrodes": {"crystal": "rock-salt HfN", "face": "Hf-ended HfN(111)", "r²SCAN+rVV10_bulk_a_b_c_A": [4.513, 4.513, 4.513], "principal_strains_to_fit_the_film_percent": [1.1, 1.1], "atomic_planes": 7, "atoms_in_its_first_plane": {"Hf": 1}}, "on_switching": {"about": "The downward state is the upward one inverted. Each polarity has its own lowest interfaces, so these include any change in their bonding or registry, which a real electrode may not follow. The effective screening length is ε₀ times the barrier's change over the displacement field's, and is negative where that bonding outweighs the imperfect screening.", "either_electrode": {"electron_barrier_with_the_polarisation_pointing_away_less_towards_it_eV": {"r²SCAN+rVV10": 0.17, "PBEsol": 0.17, "LDA": 0.15, "RPBE": 0.18, "the_methods_agree_in_sign": "yes", "PBEsol_on_a_finer_k-mesh": -0.07}, "r²SCAN+rVV10_effective_screening_length_A": 0.009}}, "polarised_upwards": {"outcome": "It stays polar, with 100% of the bulk's polarisation across its middle.", "between_the_outermost_cation_planes_A": 17.66, "barriers_at_the_bottom_and_top_eV": {"HSE06's edges on r²SCAN+rVV10's line-up": {"for_electrons": [0.37, 0.2], "for_holes": [2.18, 2.35]}, "r²SCAN+rVV10": {"for_electrons": [-0.08, -0.24], "for_holes": [1.26, 1.43]}, "PBEsol": {"for_electrons": [-0.41, -0.57], "for_holes": [1.12, 1.28]}, "LDA": {"for_electrons": [-0.39, -0.53], "for_holes": [1.14, 1.29]}, "RPBE": {"for_electrons": [-0.23, -0.41], "for_holes": [1.14, 1.32]}, "PBEsol_on_a_finer_k-mesh": {"for_electrons": [-0.51, -0.44], "for_holes": [1.22, 1.15]}}, "upward_field_in_the_film_MV_per_cm": {"r²SCAN+rVV10": -0.9, "PBEsol": -0.9, "LDA": -0.8, "RPBE": -1.0}, "r²SCAN+rVV10_in_the_middle": {"upward_polarisation_of_its_structure_at_no_field_uC_per_cm2": 84.9, "upward_displacement_field_uC_per_cm2": 84.4, "strain_across_the_film_percent": 0.0}, "r²SCAN+rVV10_cation_planes_from_the_bottom": {"height_A": [0.0, 2.62, 5.22, 7.81, 10.41, 13.01, 15.71, 17.66], "cations'_offset_above_their_layer's_anions_A": [3.04, 0.61, 0.62, 0.62, 0.62, 0.62, 0.73, -2.05], "that_offset_in_the_bulk_A": [0.63, 0.63, 0.63, 0.63, 0.63, 0.63, 0.63, 0.63], "states_at_the_Fermi_level_per_eV_and_cation": [0.23, 0.013, 0.0011, 9.2e-05, 0.00046, 0.0065, 0.047, 0.18], "cations'_mean_Bader_charge_e": [0.32, 1.26, 1.27, 1.27, 1.27, 1.27, 0.93, 0.26]}, "r²SCAN+rVV10_interfaces": {"bottom": {"outermost_cations_to_the_electrode's_first_plane_A": 3.99, "that_plane's_buckling_A": 0.0, "outermost_non-metals'_heights_beyond_those_cations_A": {"O": [3.04]}, "contacts_from_the_film_to_the_electrode": [{"pair": "O–Hf", "per_nm2": 33.3, "shortest_and_mean_A": [2.08, 2.09]}], "this_face_has_reacted": "The electrode took 1 of the film's O in each cell, against 1 of its cations in a plane.", "Bader_charge_of_the_electrode's_nearer_half_e_per_nm2": 14.84, "outermost_non-metals'_mean_Bader_charges_e": {"O": -1.33}, "search": "PET-MAD relaxed 192 structures, and DFT tried 4. In J/m² over the chosen one they had 0.01, 0.03, 0.03, 0.00 in r²SCAN+rVV10, roughly, and -0.00, -0.00, -0.00, 0.00 on PET-MAD."}, "top": {"outermost_cations_to_the_electrode's_first_plane_A": 3.17, "that_plane's_buckling_A": 0.0, "outermost_non-metals'_heights_beyond_those_cations_A": {"O": [2.05]}, "contacts_from_the_film_to_the_electrode": [{"pair": "O–Hf", "per_nm2": 33.3, "shortest_and_mean_A": [2.17, 2.17]}], "the_film_is_reconstructed_here": "Its outermost cations lie up to 1.9 Å from the bulk's sites.", "this_face_has_reacted": "The electrode took 1 of the film's O in each cell, against 1 of its cations in a plane.", "Bader_charge_of_the_electrode's_nearer_half_e_per_nm2": 12.33, "outermost_non-metals'_mean_Bader_charges_e": {"O": -1.38}, "search": "PET-MAD relaxed 192 structures, and DFT tried 2. In J/m² over the chosen one they had 0.00, 0.22 in r²SCAN+rVV10, roughly, and 0.00, 0.05 on PET-MAD."}}, "r²SCAN+rVV10_structure": {"formula": "Zn8O8Hf4N3", "cell_A": [[3.227, 0.0, 0.0], [-1.614, 2.795, 0.0], [0.098, -1.868, 32.544]], "atoms_x_y_z_A": "Hf 0.03 0.03 -6.62; N 1.63 0.97 -5.26; Hf 0.01 1.90 -3.99; O 0.03 0.04 -3.04; Zn -1.57 2.77 0.00; O -1.58 2.76 2.00; Zn 1.65 0.90 2.62; O 1.63 0.89 4.59; Zn 1.63 2.75 5.22; O 1.62 2.77 7.19; Zn 1.61 0.91 7.81; O 1.62 0.92 9.79; Zn -1.61 2.79 10.41; O -1.60 2.78 12.39; Zn 1.63 0.92 13.01; O 1.64 0.90 14.98; Zn -1.59 2.77 15.71; Zn 0.10 1.83 17.66; O 0.10 1.87 19.71; Hf 0.10 0.01 20.83; N 1.72 0.94 22.03; Hf 0.10 1.88 23.36; N 0.11 0.02 24.66"}}, "notes_on_the_results": {"doubts": ["In this stack, the bottom face reacted in the search and isn't abrupt, as the electrode took 1 of the film's O in each cell, against 1 of its cations in a plane.", "In this stack, the top face reacted in the search and isn't abrupt, as the electrode took 1 of the film's O in each cell, against 1 of its cations in a plane.", "In this stack, a finer k-mesh moves PBEsol's barriers by up to 0.135 eV (19.0% of its gap), and the voltage across the film from -0.165 to 0.071 V (by 143%).", "In this stack, in r²SCAN+rVV10 a band edge at a face is within 0.3 eV of the Fermi level or past it, so carriers may spill into the film and screen it more than they would with the true gap."]}, "run_times": ["r²SCAN+rVV10 relaxation of the film's bulk crystal in VASP (4 atoms): 208 s on 32 vCPUs (AMD EPYC).", "r²SCAN+rVV10, PBEsol, LDA, RPBE, TASK band edges of the film's bulk crystal in VASP (4 atoms): 60 s on 32 vCPUs (AMD EPYC).", "HSE06 band edges of the film's bulk crystal in VASP (4 atoms): 144 s on 32 vCPUs (AMD EPYC).", "r²SCAN+rVV10 Berry phases and PBEsol optical permittivity of the film's bulk crystal in VASP (4 atoms): 251 s on 32 vCPUs (AMD EPYC).", "r²SCAN+rVV10 relaxation of an electrode's bulk crystal in VASP (8 atoms): 1,082 s on 16 vCPUs (AMD EPYC).", "search for an interface's structure with the learned potential PET-MAD, 2 runs (15 atoms): 79 s each on 32 vCPUs (AMD EPYC).", "first relaxation of a capacitor with the learned potential PET-MAD, 6 runs (19 to 23 atoms): 10 to 21 s each on 8 vCPUs (AMD EPYC).", "r²SCAN+rVV10 relaxation of a capacitor in VASP, with steps from PET-MAD, 6 runs (19 to 23 atoms): 525 to 892 s each on 32 vCPUs (AMD EPYC, Intel Xeon).", "r²SCAN+rVV10 single point of a capacitor in VASP, with Bader charges by critic2 (23 atoms): 244 s on 32 vCPUs (AMD EPYC).", "PBEsol, LDA, RPBE single points of a capacitor in VASP (23 atoms): 169 s on 32 vCPUs (AMD EPYC).", "PBEsol single point of a capacitor in VASP (23 atoms): 115 s on 32 vCPUs (AMD EPYC).", "r²SCAN+rVV10 single point of a capacitor with spin in VASP, 2 runs (23 atoms): 424 to 848 s each on 32 vCPUs (AMD EPYC).", "r²SCAN+rVV10 band edges and Berry phase of a crystal that repeats the film's middle in VASP (4 atoms): 43 s on 32 vCPUs (AMD EPYC)."]}